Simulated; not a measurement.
{"formula": "Sr2CeNpS6", "space_group": "P2_1/c", "property": "magnetic ground state among collinear orders", "method": {"name": "r²SCAN+rVV10", "program": "dft", "known_error": "On compounds of Ce, Yb and the actinides in our tests, it told rightly whether a magnet has a net moment or is an antiferromagnet in 29 of 41, and gave moments to 30 of 43 that have no magnetic order."}, "notes": ["The moments are spins alone, and a site's is that within a sphere whose radius is about 0.4 of its atom's shortest bond.", "A label such as S1 counts that element's sites, in the structure's order.", "The values with spin–orbit coupling rest on a further run, with no atom moved and the spins started along c. All the others leave it out. A small change in an actinide's spin doesn't show that the coupling matters little.", "r²SCAN leaves the 4f electron of trivalent Ce at the Fermi level, which can make an insulator a metal. A partly filled 4f shell has several states in r²SCAN, and a calculation can end in one that is up to 0.1 eV per atom above the lowest.", "A partly filled 5f shell has several states in r²SCAN, and a calculation can end in one that is up to 0.1 eV per atom above the lowest, with another gap and another ranking of the magnetic orders.", "The moments on neptunium are the spins alone, without the orbital moment, which opposes the spin and is usually as large or larger. The real moments on neptunium, and their order, may be quite different, or they may vanish.", "r²SCAN puts the filled 5f levels of neptunium too high and the empty ones too low, so the real gap may be much wider than r²SCAN's.", "With spin–orbit coupling a gap in r²SCAN+rVV10 is usually too narrow, so it needn't be nearer the real one than the gap without."], "caution": "Some of these results are doubtful; see the notes after them.", "values": {"magnetic_order": "ferromagnetic", "kind_of_order_is_decided_in_this_method": false, "net_moment_μB_per_formula_unit": 3.0, "magnetisation_T": 0.13, "site_moments_μB": {"Ce": 0.05, "Np": 2.89, "S1": -0.03, "S2": -0.03, "S3": -0.03}, "with_spin_orbit": {"sizes_of_spin_moments_μB": {"Np": 2.72}, "net_spin_moment_μB_per_formula_unit": 2.86}, "without_it_on_the_same_k_points": {"sizes_of_spin_moments_μB": {"Np": 2.89}, "net_spin_moment_μB_per_formula_unit": 3.0}, "list_of_orders": [{"order": "spins opposed in none of the Np–Np pairs at 6.93 Å, all at 7.19 Å and none at 7.47 Å", "energy_meV_per_magnetic_atom": 0.0}, {"order": "spins opposed in none of the Np–Np pairs at 6.93 Å, half at 7.19 Å and none at 7.47 Å", "energy_meV_per_magnetic_atom": 0.0}, {"order": "parallel spins", "energy_meV_per_magnetic_atom": 0}, {"order": "spins opposed in all of the Np–Np pairs at 6.93 Å, half at 7.19 Å and all at 7.47 Å", "energy_meV_per_magnetic_atom": 0.5}]}, "structure": {"cell": {"a": 6.927, "b": 7.467, "c": 12.282, "beta": 124.32}, "sites": [["Sr", "4e", 0.2777, 0.0813, 0.75], ["Ce", "2a", 0, 0, 0], ["Np", "2d", 0.5, 0, 0.5], ["S", "4e", 0.1322, 0.041, 0.2517], ["S", "4e", 0.2511, 0.6918, 0.0622], ["S", "4e", 0.377, 0.195, 0.0624]], "relaxed_in": "r²SCAN+rVV10", "starting_structure": "a calculated one from the Alexandria database"}, "ground_state": {"method": "r²SCAN+rVV10", "program": "dft", "energy_above_hull_meV_per_atom": 45}, "notes_on_the_results": {"notes": ["By their coarse meshes of k-points, the list's energies can be several meV off.", "The lowest orders that were compared lie within 1 meV per magnetic atom of each other, so in this method the crystal would order only below about 10 K, if at all, unless other pairs of spins couple more strongly.", "The magnetic order is undecided, since the lowest states are too close to rank with confidence. One of them has opposed spins and no net moment, and the values are for another.", "This is the lowest state found from nine collinear starts. The list's distances and energies, per Np, are from rougher runs with fewer k-points, on the structure relaxed from parallel spins. With the full k-points, and relaxed only where that promised a gain, the best other state lies 0.2 meV per Np higher. The gap depends on the order: in r²SCAN+rVV10 and on the same k-points, another state, with opposed spins and no net moment, has a gap that is 0.15 eV wider. The list leaves out further states, from +0.6 up.", "Its Ce comes out tetravalent, with no moment, which is doubtful in a compound without N, O, F or Cl: in our tests Ce was trivalent in all 30 such compounds that had a gap and a measured structure, though most of their formulas ask for that. So the real crystal, if it exists, may have moments on Ce, and then a narrower gap or none, whatever the method's usual error."]}}